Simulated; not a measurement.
{"formula": "CaMgSi2O6", "space_group": "C2/c", "property": "the electronic and static permittivities, Born charges and optical vibrations at Γ", "method": {"name": "the dielectric response, starting from the crystal as relaxed in r²SCANh", "program": "our DFT code", "run_in": "r²SCANh", "as_run": ["Our DFT code calculated the response to a field and the vibrations at Γ by perturbation theory in r²SCANh, for the relaxed crystal. The force constants come from a coarser k-mesh than usual, and are corrected by the change that r²SCAN shows between the two."], "by_quantity": ["birefringence: r²SCANh, of the electrons alone, at long wavelengths; in size", "refractive index: r²SCANh, of the electrons alone, at long wavelengths"], "in_general": "Perturbation theory gives the electronic permittivity and, except in most magnets, the Born charges. Where it can't take the ground state's functional, another stands in. Harmonic vibrations give the ions' part. Against measurements, r²SCAN's electronic permittivity was typically 5% off (HSE06's 2%), at worst 31% high or 66% low, and the top frequency 3%. Across 120 crystals, r²SCAN's static permittivity was typically 4% off below 20, and 21% above. Our DFT code gives the electrons' response and force constants. A repeat uses VASP. Our own scripts take slopes where runs give only forces or Berry phases, impose symmetry and sum rules, find the modes, and apply Gonze and Lee's formulas."}, "notes": ["Our DFT code calculated the response to a field and the vibrations at Γ by perturbation theory in r²SCANh, for the relaxed crystal. The force constants come from a coarser k-mesh than usual, and are corrected by the change that r²SCAN shows between the two."], "structure": {"cell": {"a": 9.739, "b": 8.887, "c": 5.247, "beta": 105.95}, "sites": [["Ca", "4e", 0, 0.1993, 0.25], ["Mg", "4e", 0, 0.5914, 0.25], ["Si", "8f", 0.2137, 0.0934, 0.7695], ["O", "8f", 0.1157, 0.4123, 0.1424], ["O", "8f", 0.1384, 0.2504, 0.6802], ["O", "8f", 0.1495, 0.0174, 0.0032]], "relaxed_in": "r²SCANh", "starting_structure": "a measured one from the Crystallography Open Database"}, "values": {"electronic_permittivity": 2.78, "static_permittivity": 7.9, "refractive_index": 1.668, "birefringence": 0.034, "lowest_optical_vibration_at_Γ_in_cm⁻¹": 115, "highest_vibration_at_Γ_without_the_longitudinal_shift_in_cm⁻¹": 1081, "highest_vibration_at_Γ_with_the_longitudinal_shift_in_cm⁻¹": 1151}, "notes_on_the_results": {"notes": ["Electronic permittivity ε∞, with the ions held: 2.76 along b, and from 2.73 to 2.85 in the plane of a and c, with a mean of 2.78. Well below the gap and above the vibrations, the mean gives a refractive index of 1.668, and the birefringence is 0.034.", "Born charges in e, as means over directions: Ca +2.42, Mg +2.14, Si +3.18, O1 −1.79 (principal values −2.21, −1.62 and −1.55), O2 −1.79 (principal values −2.20, −1.76 and −1.40), O3 −1.88 (principal values −2.78, −1.46 and −1.40).", "Static permittivity, with the ions free and the cell held: 7.14 along b, and from 7.23 to 9.29 in the plane of a and c, with a mean of 7.89. Of the 5.11 that the ions add to the mean, 1.10 comes from the vibration at 138 cm⁻¹ (kinetic energy 60% Ca and 30% O) and 0.80 from that at 454 cm⁻¹ (64% O and 27% Si). The polar vibrations' mean frequency, weighted by what each adds and taken over inverse squares, is 237 cm⁻¹.", "Optical vibrations at Γ, without the longitudinal shift, run from 115 to 1081 cm⁻¹, and number 57. The lowest one's kinetic energy is 76% Ca, 12% Si and 11% O, and the highest one's 57% O and 43% Si. With the field that a long polar wave brings, the highest frequency in any direction is 1151 cm⁻¹."]}, "run_times": {"this_calculation": ["Our DFT code, r²SCANh DFPT Γ-point phonons with their ground state (20 atoms, 18 k-points): 12 min on 16 vCPUs (AMD EPYC).", "Our DFT code, r²SCAN DFPT Γ-point phonons with their ground state, 2 runs (20 atoms): 3.2 min (18 k-points) and 4.6 min (45 k-points) on 16 vCPUs (Intel Xeon).", "Our DFT code, r²SCANh single point (20 atoms, 12 k-points): 16 s on 16 vCPUs (AMD EPYC).", "Our DFT code, r²SCANh DFPT permittivity and Born charges with their ground state (20 atoms, 12 k-points): 1.8 min on 16 vCPUs (AMD EPYC).", "Together these used 5.9 vCPU-hours."]}}